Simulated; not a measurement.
{"material": "amorphous Ga₀.₆Ba₀.₄O₁.₃ on GaN", "family": "amorphous insulators on GaN and silicon carbide", "design": {"channel": "GaN", "host": "Ga", "guest": "Ba", "share": 0.4, "nitrogen": 0}, "what": "one cell of amorphous Ga₀.₆Ba₀.₄O₁.₃", "formula": "Ba19Ga28O61", "method": "Quenched from the melt with the learned potential PET-MAD, which also gave the vibrations, and relaxed with its cell in r²SCAN (our DFT code). The gap with vibrations is from one snapshot, so its difference from the gap at rest is noisy. A gap is at Γ. It passes over one filled level for every 20 anions, and up to as many empty ones that are spread over fewer than ten atoms. The optical permittivity is from r²SCAN in VASP.", "check_against_measurements": {"summary": "Barriers for holes were compared with 18 photoemission values from three groups, mostly of simple oxides on GaN. A change of insulator within one group's values was 0.63 eV off, against 1.03 eV for predicting no change, but among the metal oxides alone it was hardly better than predicting no change. Barriers for electrons failed the same check (1.6 eV off, no better than no change), and oxynitrides, the interface's own dipole and the other properties are unchecked.", "properties": {"barrier for holes": {"bar": "missed, with an error in a change of 0.63 eV, where 0.5 was allowed and predicting no change gives 1.03", "least_change_taken_as_resolved": "0.65 eV"}}, "failed": {"barrier for electrons": "an error in a change of 1.63 eV, against a bar of 0.50 and 1.60 for predicting no change"}}, "known_limit": "Against 12 measured cases on GaN and SiC, ten of this method's conduction edges were within about 0.8 eV, as often high as low. MgO's was about 3 eV too low, and that of an oxide of Al and Ti 1.5 eV too high. So a change in the barrier for electrons between insulators was no better than predicting none.", "caveats": ["By our own rule, a cell is partly crystallised if its cations' strongest Bragg peak is over half a perfect crystal's. Glassy ones have 0.15 to 0.4 of it, and some lie between.", "The hybrid's gaps of these glasses can miss those of real films by about 2 eV either way. Silica's is 9.9 eV against a measured 8.9 (Afanas'ev and Stesmans, 2000), and MgO's barriers on GaN are 2.3 eV for holes and 0.1 for electrons, against a measured 1.2 and 2.8 (Supardan and colleagues, 2019)."], "quench_ps": 13.8, "partly_crystallised": false, "density_g_cm3": 5.086, "optical_permittivity_zz": 3.271, "gap_ev": {"r2scan": 2.636, "hse06": 3.669, "dielectric_dependent_pbe0": 4.909, "dielectric_dependent_pbe0_with_vibrations": 4.674}, "cations": {"Ba": {"anions_around": 6.158, "median_bond_angstrom": 2.725}, "Ga": {"anions_around": 4.143, "median_bond_angstrom": 1.86}}, "largest_force_left_ev_angstrom": 0.053, "structure_from_learned_potential": {"lattice_angstrom": [[12.214, 0.0, 0.0], [0.0, 12.214, 0.0], [0.0, 0.0, 12.214]], "sites_fractional": [["Ga", 0.4942, 0.7645, 0.5027], ["Ba", 0.0219, 0.8338, 0.2806], ["Ga", 0.4187, 0.9435, 0.3859], ["O", 0.0479, 0.2057, 0.2094], ["Ba", 0.7514, 0.8954, 0.3647], ["O", 0.8061, 0.7328, 0.7162], ["Ba", 0.0101, 0.587, 0.0094], ["Ga", 0.3947, 0.8301, 0.9535], ["O", 0.5426, 0.9875, 0.9143], ["O", 0.0065, 0.2475, 0.4522], ["O", 0.0362, 0.9767, 0.9947], ["Ga", 0.6807, 0.9377, 0.8832], ["O", 0.445, 0.3765, 0.0], ["O", 0.8846, 0.474, 0.3679], ["O", 0.3822, 0.012, 0.2591], ["O", 0.9311, 0.482, 0.8113], ["Ga", 0.9547, 0.4661, 0.6645], ["Ga", 0.7923, 0.4463, 0.889], ["Ba", 0.5577, 0.0702, 0.6026], ["Ga", 0.126, 0.3098, 0.542], ["Ba", 0.32, 0.7819, 0.1804], ["Ba", 0.8474, 0.211, 0.1087], ["O", 0.1511, 0.457, 0.2221], ["O", 0.6978, 0.0617, 0.2529], ["Ga", 0.5857, 0.3163, 0.0242], ["O", 0.6358, 0.7825, 0.8676], ["O", 0.1017, 0.6113, 0.4133], ["Ba", 0.5671, 0.6329, 0.0131], ["Ga", 0.326, 0.2293, 0.6876], ["O", 0.4067, 0.1124, 0.7479], ["O", 0.7816, 0.2802, 0.3378], ["O", 0.1102, 0.7911, 0.832], ["O", 0.2114, 0.2848, 0.0588], ["O", 0.3568, 0.7273, 0.5724], ["O", 0.5904, 0.2249, 0.9011], ["Ga", 0.7862, 0.1689, 0.837], ["O", 0.4968, 0.6027, 0.7873], ["Ga", 0.4834, 0.1183, 0.8795], ["O", 0.301, 0.3077, 0.8156], ["Ga", 0.0925, 0.3397, 0.1494], ["Ga", 0.6609, 0.1936, 0.3037], ["O", 0.3992, 0.7925, 0.3701], ["O", 0.6374, 0.3913, 0.5608], ["O", 0.8257, 0.862, 0.9135], ["O", 0.1067, 0.7673, 0.0981], ["Ga", 0.3306, 0.2816, 0.9635], ["Ga", 0.7293, 0.8516, 0.6582], ["O", 0.6827, 0.4313, 0.0096], ["O", 0.551, 0.9083, 0.4563], ["O", 0.3386, 0.0049, 0.5013], ["O", 0.4044, 0.8281, 0.8015], ["Ba", 0.0722, 0.3287, 0.8677], ["Ga", 0.7359, 0.3345, 0.659], ["O", 0.8808, 0.7168, 0.3744], ["O", 0.2055, 0.1968, 0.605], ["O", 0.5065, 0.5779, 0.2046], ["O", 0.6233, 0.2667, 0.1652], ["O", 0.4801, 0.4133, 0.3693], ["O", 0.1792, 0.8302, 0.4126], ["O", 0.3813, 0.1424, 0.9904], ["Ga", 0.279, 0.7222, 0.4437], ["Ba", 0.2672, 0.6271, 0.7988], ["Ga", 0.1231, 0.8468, 0.9717], ["O", 0.175, 0.5038, 0.9324], ["Ba", 0.7117, 0.5903, 0.5781], ["Ga", 0.0274, 0.134, 0.3409], ["Ba", 0.2486, 0.9606, 0.7469], ["O", 0.8345, 0.2939, 0.9031], ["O", 0.0864, 0.3977, 0.654], ["O", 0.866, 0.3591, 0.5854], ["O", 0.9765, 0.3803, 0.0679], ["O", 0.3511, 0.6837, 0.9841], ["O", 0.2102, 0.3723, 0.4364], ["Ba", 0.0011, 0.7781, 0.6379], ["Ga", 0.7814, 0.724, 0.8624], ["Ba", 0.3081, 0.5086, 0.0926], ["Ga", 0.9518, 0.5962, 0.4243], ["O", 0.7947, 0.6027, 0.9441], ["O", 0.9231, 0.0912, 0.8047], ["O", 0.3091, 0.5943, 0.3556], ["Ga", 0.4638, 0.5626, 0.3467], ["O", 0.5594, 0.1977, 0.4157], ["O", 0.7275, 0.1924, 0.6974], ["O", 0.4862, 0.8361, 0.073], ["O", 0.7134, 0.4451, 0.758], ["O", 0.8224, 0.9006, 0.5556], ["Ba", 0.331, 0.2037, 0.3871], ["Ba", 0.2107, 0.0734, 0.1144], ["Ba", 0.6969, 0.4657, 0.2379], ["Ga", 0.8825, 0.34, 0.4317], ["O", 0.693, 0.9714, 0.737], ["O", 0.9323, 0.023, 0.3559], ["O", 0.1019, 0.9618, 0.5925], ["O", 0.5926, 0.7764, 0.6305], ["O", 0.1631, 0.07, 0.3594], ["O", 0.9325, 0.5853, 0.5774], ["Ba", 0.5403, 0.0309, 0.1213], ["Ba", 0.5066, 0.4059, 0.7744], ["O", 0.769, 0.0608, 0.951], ["O", 0.5547, 0.638, 0.4424], ["Ba", 0.9233, 0.0818, 0.5927], ["Ga", 0.5278, 0.3327, 0.4832], ["Ga", 0.1848, 0.4983, 0.3622], ["Ga", 0.1905, 0.9725, 0.4737], ["Ga", 0.5235, 0.7454, 0.7641], ["Ga", 0.9112, 0.9889, 0.915], ["O", 0.4318, 0.2833, 0.5924], ["O", 0.2651, 0.9119, 0.9806]]}, "structure_after_r2scan": {"lattice_angstrom": [[12.097, -0.099, -0.173], [-0.099, 12.44, 0.078], [-0.173, 0.078, 12.017]], "sites_fractional": [["Ga", 0.4826, 0.7624, 0.5068], ["Ba", 0.0134, 0.8508, 0.2579], ["Ga", 0.4101, 0.9408, 0.3888], ["O", 0.0455, 0.2095, 0.2064], ["Ba", 0.7411, 0.8874, 0.3587], ["O", 0.8096, 0.7384, 0.7234], ["Ba", 0.0146, 0.5857, 0.0139], ["Ga", 0.403, 0.8311, 0.9537], ["O", 0.5463, 0.9934, 0.9126], ["O", 0.0039, 0.247, 0.4519], ["O", 0.0435, 0.9681, 0.0046], ["Ga", 0.6839, 0.9404, 0.8864], ["O", 0.45, 0.3825, 0.0014], ["O", 0.8975, 0.4726, 0.3617], ["O", 0.3728, 0.0063, 0.2579], ["O", 0.9327, 0.4871, 0.8097], ["Ga", 0.9547, 0.4721, 0.6605], ["Ga", 0.7995, 0.4428, 0.89], ["Ba", 0.5567, 0.0683, 0.6033], ["Ga", 0.1236, 0.3127, 0.5425], ["Ba", 0.3255, 0.775, 0.1795], ["Ba", 0.8411, 0.2282, 0.1022], ["O", 0.1471, 0.4618, 0.2193], ["O", 0.6857, 0.0603, 0.2683], ["Ga", 0.5879, 0.3168, 0.0234], ["O", 0.6389, 0.7866, 0.8727], ["O", 0.1132, 0.6058, 0.4296], ["Ba", 0.5723, 0.6314, 0.0145], ["Ga", 0.3227, 0.2271, 0.6891], ["O", 0.404, 0.1118, 0.7469], ["O", 0.7764, 0.2838, 0.3412], ["O", 0.1144, 0.7948, 0.8285], ["O", 0.2182, 0.2884, 0.0647], ["O", 0.3436, 0.7181, 0.5757], ["O", 0.5851, 0.2328, 0.8969], ["Ga", 0.8036, 0.1628, 0.8289], ["O", 0.5045, 0.6043, 0.7867], ["Ga", 0.4835, 0.1216, 0.8806], ["O", 0.3029, 0.3054, 0.8173], ["Ga", 0.0953, 0.3406, 0.1479], ["Ga", 0.6563, 0.1939, 0.3076], ["O", 0.384, 0.7926, 0.3785], ["O", 0.6332, 0.3901, 0.5649], ["O", 0.8282, 0.8633, 0.93], ["O", 0.116, 0.7619, 0.0967], ["Ga", 0.3359, 0.2833, 0.9684], ["Ga", 0.7298, 0.8511, 0.6586], ["O", 0.7018, 0.4187, 0.0172], ["O", 0.5441, 0.9067, 0.4599], ["O", 0.3303, 0.002, 0.5029], ["O", 0.4079, 0.8291, 0.7994], ["Ba", 0.0781, 0.3354, 0.8636], ["Ga", 0.7367, 0.3315, 0.6616], ["O", 0.8927, 0.7154, 0.3533], ["O", 0.1956, 0.1985, 0.6097], ["O", 0.5091, 0.5837, 0.2079], ["O", 0.6183, 0.2636, 0.1666], ["O", 0.4814, 0.4168, 0.3671], ["O", 0.1639, 0.8262, 0.4094], ["O", 0.3842, 0.1457, 0.994], ["Ga", 0.2588, 0.713, 0.4441], ["Ba", 0.2676, 0.6333, 0.7931], ["Ga", 0.1319, 0.8446, 0.9708], ["O", 0.1788, 0.5068, 0.9296], ["Ba", 0.702, 0.5897, 0.5977], ["Ga", 0.0212, 0.1361, 0.3378], ["Ba", 0.2501, 0.958, 0.7409], ["O", 0.846, 0.291, 0.8897], ["O", 0.0885, 0.4087, 0.6475], ["O", 0.8651, 0.3637, 0.586], ["O", 0.981, 0.3812, 0.0585], ["O", 0.3601, 0.685, 0.9805], ["O", 0.2108, 0.3687, 0.4343], ["Ba", 0.0008, 0.7781, 0.6302], ["Ga", 0.7855, 0.729, 0.8718], ["Ba", 0.3122, 0.5101, 0.0936], ["Ga", 0.9565, 0.5992, 0.4187], ["O", 0.7959, 0.6033, 0.9465], ["O", 0.9357, 0.0832, 0.8044], ["O", 0.3089, 0.593, 0.3512], ["Ga", 0.4627, 0.5637, 0.35], ["O", 0.5517, 0.2, 0.417], ["O", 0.7351, 0.1883, 0.6905], ["O", 0.4988, 0.8345, 0.0751], ["O", 0.7104, 0.4375, 0.7623], ["O", 0.8199, 0.8924, 0.5496], ["Ba", 0.3218, 0.1987, 0.3879], ["Ba", 0.2114, 0.0733, 0.1145], ["Ba", 0.692, 0.4627, 0.2456], ["Ga", 0.8839, 0.343, 0.4321], ["O", 0.7024, 0.9703, 0.7371], ["O", 0.9231, 0.0279, 0.3534], ["O", 0.0963, 0.9606, 0.5888], ["O", 0.5906, 0.7776, 0.6323], ["O", 0.1549, 0.0653, 0.3529], ["O", 0.9237, 0.5892, 0.5715], ["Ba", 0.5349, 0.0288, 0.126], ["Ba", 0.5001, 0.4094, 0.7687], ["O", 0.7783, 0.0632, 0.95], ["O", 0.5487, 0.6402, 0.4512], ["Ba", 0.92, 0.0754, 0.5851], ["Ga", 0.523, 0.3316, 0.4828], ["Ga", 0.1871, 0.4957, 0.3629], ["Ga", 0.1815, 0.9656, 0.4674], ["Ga", 0.5256, 0.7466, 0.7674], ["Ga", 0.9174, 0.9867, 0.9209], ["O", 0.4232, 0.2823, 0.5888], ["O", 0.2746, 0.9114, 0.9827]]}, "run_times": ["r²SCAN and HSE06 on the channel's crystal in our DFT code (4 atoms): 11 s on 16 vCPUs (Intel Xeon).", "melt, quench and vibrations of the glass with PET-MAD, 6 runs (108 atoms): 1,372 to 1,955 s each on 4 vCPUs (AMD EPYC).", "r²SCAN relaxation of the glass in our DFT code, 6 runs (108 atoms): 368 to 705 s each on 16 vCPUs (Intel Xeon).", "levels of the glass in our DFT code, once with HSE06 and twice with dielectric-dependent PBE0, 6 runs (108 atoms): 578 to 1,204 s each on 16 vCPUs (Intel Xeon).", "melt and quench of the insulator on the channel with PET-MAD, 10 runs (292 atoms): 1,110 to 1,797 s each on 16 vCPUs (AMD EPYC, Intel Xeon).", "r²SCAN relaxation of the stack in our DFT code, 10 runs (382 atoms): 435 to 1,446 s each on 16 vCPUs (Intel Xeon)."]}